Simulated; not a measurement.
{"formula": "C16H6O10Ti2", "space_group": "I4_122", "property": "refractive index and optical absorption", "method": {"name": "r²SCAN+rVV10 by independent particles, moved to HSE06's gap, without excitons, local fields, phonons or spin–orbit coupling", "program": "dft", "known_error": "In our tests on 54 crystals with direct gaps over 1.2 eV, it missed the refractive index measured below the gap by 3% on average, while Abbe numbers were about a quarter too high, and absorption near the edge was often only half the measured."}, "notes": ["The onsets share the error of HSE06's gap. In our tests on 25 oxides of early transition metals to which it gave 2 to 4 eV, HSE06 missed the measured gap, mostly an edge of absorption, by 0.4 eV on average, and was usually too wide.", "Coordinates of k are in the reciprocal axes of the conventional cell.", "The remaining notes are on the crystal's structure and ground state.", "The gap in r²SCAN+rVV10 is typically 20 to 30% too narrow, by our tests."], "caution": "Some of these results are doubtful; see the notes after them.", "structure": {"cell": {"a": 15.1, "c": 11.96}, "sites": [["Ti", "8e", 0.1974, 0.8026, 0], ["H", "8c", 0, 0, 0.113], ["H", "16g", 0.0689, 0.6246, 0.8282], ["C", "8c", 0, 0, 0.2034], ["C", "8c", 0, 0, 0.4385], ["C", "16g", 0.0391, 0.569, 0.8711], ["C", "16g", 0.0409, 0.5679, 0.9875], ["C", "16g", 0.0897, 0.6392, 0.0467], ["O", "8f", 0.7569, 0.25, 0.125], ["O", "16g", 0.1025, 0.7108, 0.9933], ["O", "16g", 0.1163, 0.6237, 0.1441]], "relaxed_in": "r²SCAN+rVV10", "starting_structure": "a measured one from the Crystallography Open Database"}, "values": {"refractive_index_at_long_wavelengths": 1.57, "electronic_permittivity": 2.48, "refractive_index_at_589_nm": 1.63, "refractive_index_at_589_nm_by_polarisation": {"across c": 1.54, "along c": 1.79}, "birefringence_at_long_wavelengths": 0.212, "birefringence_at_589_nm": 0.246, "abbe_number": 13, "onset_of_direct_absorption_at_1_per_μm_eV": 3.44, "onset_above_band_gap_eV": 0.01, "onset_of_direct_absorption_at_10_per_μm_eV": 4.11, "direct_absorption_at_589_nm_per_μm": 0, "efficiency_of_an_ideal_solar_cell_0.5_μm_thick_by_direct_absorption_percent": 0.9}, "ground_state": {"method": "r²SCAN+rVV10", "program": "dft", "energy_above_hull_meV_per_atom": 183, "magnetic_order": "none"}, "notes_on_the_results": {"notes": ["Every transition is moved up by 0.78 eV, which makes the least direct gap 3.44 eV, as in HSE06. That is also its band gap, to within 0.02 eV.", "The transition across r²SCAN+rVV10's least direct gap, at a point near k = (0.01, 0, 0.58), is weak: its Kane energy 2|p|²/m is 0.12 eV, as a mean over polarisations (0.18 across c and 0.00 along c). Several states lie at each end, and the Kane energy is summed over those at one end. The first transition at that point whose mean Kane energy is 1 eV or more lies 1.11 eV higher.", "Some polarisation reaches 1 per μm at 3.44 eV, but from 3.64 to 4.02 eV none does, and only at 4.05 eV do they all. By axis, it is first reached at 3.44 eV across c and 4.02 eV along c. In between, the strongest absorption falls back to 0.18 per μm, at 3.77 eV.", "Up to 10 eV, the mean ε₂, smoothed by 0.1 eV, has peaks of 3.9 at 4.7 eV, 3.2 at 5.4 eV, 1.0 at 7.3 eV and 1.0 at 8.7 eV.", "A weaker band lies below the main absorption, and the onset at 1 per μm may be either's."]}, "run_times": {"this_property": ["HSE06 single point with band energies (68 atoms, 2×2×2 k-mesh, bands at 2 k-points): 56 s on 32 vCPUs (AMD EPYC).", "r²SCAN+rVV10 single point with independent-particle optics (68 atoms, 3×3×3 k-mesh, 434 bands, k·p interpolation between the k-points): 91 s on 16 vCPUs (AMD EPYC).", "r²SCAN+rVV10 single point with independent-particle optics (68 atoms, 3×3×3 k-mesh, 1 k-point for the optics, 141 empty bands): 92 s on 16 vCPUs (AMD EPYC).", "Together these used 79 vCPU-minutes."]}}